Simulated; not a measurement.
{"formula": "C6H2N6O2", "space_group": "P2_1/c", "property": "Bader charges", "method": {"name": "r²SCAN+rVV10, with Bader's analysis of the density", "program": "our DFT code", "known_error": "In our tests on over 100 crystals, our DFT code's and VASP's mean charges of an element differed by 0.01 e in the median, and by about 0.3 e at most, in perchlorates, where our DFT code's match a calculation with all the electrons."}, "notes": ["Sites are numbered by element in the order of the structure's list, and are given only where an element's atoms differ by 0.05 e or more.", "A Bader charge is not an oxidation state: in a salt it's usually smaller, and in an alloy it also counts how the atoms share the space.", "Our own script averages the atoms' charges, and gives any maximum of the density on a bond between two like atoms of a non-metal or metalloid to those atoms.", "The remaining notes are on the crystal's structure and ground state.", "In a crystal of molecules, the gap in r²SCAN+rVV10 was typically 35 to 45% narrower than by G₀W₀ in our tests."], "structure": {"cell": {"a": 6.461, "b": 5.569, "c": 9.142, "beta": 99.8}, "sites": [["C", "4e", 0.0697, 0.1832, 0.1259], ["C", "4e", 0.1331, 0.6908, 0.475], ["C", "4e", 0.1955, 0.5197, 0.587], ["H", "4e", 0.4275, 0.1411, 0.3825], ["O", "4e", 0.1289, 0.1788, 0.728], ["N", "4e", 0.2894, 0.6515, 0.9776], ["N", "4e", 0.3887, 0.5738, 0.6555], ["N", "4e", 0.4346, 0.7323, 0.086]], "relaxed_in": "r²SCAN+rVV10", "starting_structure": "a measured one from the Crystallography Open Database"}, "values": {"mean_charges_e": {"C": 0.72, "H": 0.54, "O": -1.16, "N": -0.52}, "charges_of_unlike_sites_e": {"C1": 1.13, "C2": 0.52, "C3": 0.52, "N1": -0.65, "N2": -0.62, "N3": -0.29}, "mean_basin_volumes_Å3": {"C": 7.6, "H": 2.2, "O": 17.5, "N": 12.8}}, "ground_state": {"method": "r²SCAN+rVV10", "program": "our DFT code", "energy_above_hull_meV_per_atom": 353, "magnetic_order": "none"}, "run_times": {"this_property": ["Our DFT code, r²SCAN+rVV10 single point with Bader charges (32 atoms, 120 k-points): 11 s on 16 vCPUs (AMD EPYC)."]}}